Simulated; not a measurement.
{"title": "On YF₃(010), one Y atom takes 1 acac in exchange for the surface's halide", "sort": "ligand exchange", "process": "A model of a step in thermal atomic layer etching. Materials and reagents are varied systematically, so this pair needn't be a known or workable etch.", "surface": "YF₃(010). The reacting atom is one of the top Y atoms, chosen for its low coordination. It starts with 8 F as neighbours, of which no F is terminal.", "notation": "Each energy is that of its equation's right side less the left, so it's negative where energy is released. What isn't in square brackets is a gas. acac is acetylacetonate.", "series": [{"series": "On fluorides and fluorinated surfaces, a metal atom takes 1 acac in exchange for the surface's halide", "what_changes": "the surface", "here": "YF₃(010)"}, {"series": "On YF₃(010), one Y atom takes 1 of an anionic ligand in exchange for the surface's halide", "what_changes": "the ligand", "here": "acac"}, {"series": "On YF₃(010), one Y atom takes one acac after another", "what_changes": "their number", "here": 1}], "method": {"slab": "The slab was cut from the crystal, at r²SCAN+rVV10's lattice, as a stoichiometric and nonpolar one whose ending the learned potential PET-MAD chose. Both its sides were relaxed in r²SCAN+rVV10 before its lowest atoms were held. For this record DFT relaxed all but the 36 held atoms of the slab's 144 (Y₃₆F₁₀₈), in a periodic cell of 13.02 by 13.46 Å at 71° (1.66 nm²) that is 30 Å high.", "dft": "Plane-wave PAW DFT in our DFT code, with a cutoff of 570 eV (around which the plane waves fade out), the Γ point alone, Gaussian smearing of 0.02 eV and a dipole correction. Each gas is one molecule in a box, at the same cutoff. Structures were converged on r²SCAN+rVV10's own forces, to 0.03 eV/Å unless a doubt says otherwise, by our optimiser, in which a learned potential only chooses the next point. Each energy is then a single point with a search for lower electronic states, magnetic ones included. The values in HSE06-D3(BJ), rev-vdW-DF2, RPBE and ωB97M-V are such single points on r²SCAN+rVV10's structures, and not those methods' own minima or saddles. RPBE has no dispersion term, so can put a state that dispersion binds, as it does a large adsorbed molecule, far too high.", "search": "Each changed surface was searched with the potential PET-MAD-S 1.6, learned from r²SCAN without spin, with D3(BJ) added, in 144 to 480 relaxations from random starts, short hot dynamics, ligands placed anew and hops of anions. Only forms in which every ligand is whole and bonded to the reacting atom, and no other metal atom has moved by over 1.6 Å, were counted. Those counts include a deeper search, from new starts and with more moves of anions, for the surface without its Y atom and 3 F. The vacancy was also searched without the limit on moves, which gained 0.1 eV at most. Molecules' shapes and spins were searched with the learned potential OrbMol-v2. DFT relaxed the lowest one or few of each, and its own lowest is given. A lower form may exist.", "crystal": "The bulk crystal is YF₃ in the space group Pnma, relaxed in r²SCAN+rVV10, with a 4×3×5 mesh of k-points."}, "known_errors": ["This sort missed our check against the temperatures at which chlorosilanes and TiCl₄ begin to etch fluoride powders, which tests only an order. Over 17 cases, the energy of an atom's whole removal from one flat face in r²SCAN+rVV10 put 28 of 38 like pairs (74%) in the measured order, where the mark was 75% and chance gives 50%. Those cases rest on seven slabs, and no other ligand or sort of surface was tested.", "A search with twice the effort and another seed led DFT to a form of one of the changed surfaces over 0.1 eV lower in 11 of 46 repeated cases (by up to 1.33 eV). Those repeats were made without any deeper search. On halides, slabs with 1.5 to 2.1 times the atoms changed 12 cases' energies by 0.076 eV on average (2.1% of their mean size), and by at most 0.22. VASP, on the same structures and where it found the same total moments, changed 26 cases' energies by 0.035 eV on average (1.3% of their mean size), and by at most 0.18. A finer k-mesh changed 24 cases' energies by 0.007 eV on average (0.2% of their mean size), and by at most 0.08.", "With two or more ligands on the atom, one search alone can miss a far lower form. ", "Molecules and crystals passed our check of the changes between like cases, against measured or tabulated enthalpies, which include the vibrations that these energies lack. r²SCAN+rVV10's mean errors, with their shares of the enthalpies' mean size, were 0.17 eV (5%) for 19 sublimations of halides, 0.10 eV (9%) for 13 gaseous dimers and adducts, 0.31 eV (33%) for 9 gas reactions that each exchange two to four F for Cl (half of it from InF₃ alone) and 0.33 eV (35%) for 4 reactions that form gaseous acetylacetonates. In the first two groups its values mostly lie above the enthalpies. On r²SCAN+rVV10's structures the four shares were 4, 8, 50 and 52% in HSE06-D3(BJ); 11, 10, 39 and 46% in rev-vdW-DF2; 43, 42, 41 and 53% in RPBE; 4, 5, 35 and 24% in ωB97M-V.", "Energies are electronic ones, extrapolated to no smearing, with no zero-point, thermal or entropy terms and no spin–orbit coupling. They hold for this slab and coverage, and the slab's size wasn't varied for this case.", "These are differences between minima. No barrier was calculated, nor any decomposition of the ligands, and each gas is the one written molecule, though some would condense or form larger ones."], "values": [{"quantity": "energy to take up the last ligand from its acid", "definition": "[the starting surface] + Hacac → [the surface with 1 acac on its Y atom and 1 F fewer] + HF", "eV": {"r²SCAN+rVV10": -0.08, "HSE06-D3(BJ)": -0.16, "rev-vdW-DF2": 0.02, "RPBE": 0.75, "ωB97M-V": -0.19}, "agreement": "The 4 methods with dispersion lie on both sides of zero, and span 0.21 eV. RPBE, without dispersion, has the opposite sign to r²SCAN+rVV10."}, {"quantity": "energy for the atom to leave with its ligands", "definition": "[the surface with 1 acac on its Y atom and 1 F fewer] → [the surface without its Y atom and 3 F] + YF₂(acac)", "eV": {"r²SCAN+rVV10": 5.83, "HSE06-D3(BJ)": 5.28, "rev-vdW-DF2": 4.83, "RPBE": 2.15, "ωB97M-V": 5.96}, "agreement": "The 4 methods with dispersion agree on the sign, and span 1.13 eV, or 19% of r²SCAN+rVV10's value. RPBE, without dispersion, has the same sign as r²SCAN+rVV10."}, {"quantity": "energy for the atom to leave as its plain halide", "definition": "[the starting surface] → [the surface without its Y atom and 3 F] + YF₃", "eV": {"r²SCAN+rVV10": 6.57, "HSE06-D3(BJ)": 5.97, "rev-vdW-DF2": 5.6, "RPBE": 3.51, "ωB97M-V": 6.66}, "agreement": "The 4 methods with dispersion agree on the sign, and span 1.06 eV, or 16% of r²SCAN+rVV10's value. RPBE, without dispersion, has the same sign as r²SCAN+rVV10."}, {"quantity": "energy of the whole removal from this site", "definition": "[the starting surface] + Hacac → [the surface without its Y atom and 3 F] + YF₂(acac) + HF", "eV": {"r²SCAN+rVV10": 5.74, "HSE06-D3(BJ)": 5.11, "rev-vdW-DF2": 4.85, "RPBE": 2.9, "ωB97M-V": 5.77}, "agreement": "The 4 methods with dispersion agree on the sign, and span 0.92 eV, or 16% of r²SCAN+rVV10's value. RPBE, without dispersion, has the same sign as r²SCAN+rVV10."}, {"quantity": "energy of the whole removal from the bulk crystal", "definition": "[one Y atom's share of the bulk crystal] + Hacac → YF₂(acac) + HF", "eV": {"r²SCAN+rVV10": 3.99, "HSE06-D3(BJ)": 3.64, "rev-vdW-DF2": 3.37, "RPBE": 2.01, "ωB97M-V": 3.93}, "agreement": "The 4 methods with dispersion agree on the sign, and span 0.62 eV, or 16% of r²SCAN+rVV10's value. RPBE, without dispersion, has the same sign as r²SCAN+rVV10."}, {"quantity": "energy to take up the last ligand from another reagent", "definition": "[the starting surface] + Sn(acac)₂ → [the surface with 1 acac on its Y atom and 1 F fewer] + SnF(acac)", "eV": {"r²SCAN+rVV10": -0.31, "HSE06-D3(BJ)": -0.39, "rev-vdW-DF2": -0.24, "RPBE": 0.18, "ωB97M-V": -0.33}, "agreement": "The 4 methods with dispersion agree on the sign, and span 0.15 eV, or 48% of r²SCAN+rVV10's value. RPBE, without dispersion, has the opposite sign to r²SCAN+rVV10."}, {"quantity": "energy of the whole removal from this site by that reagent", "definition": "[the starting surface] + Sn(acac)₂ → [the surface without its Y atom and 3 F] + YF₂(acac) + SnF(acac)", "eV": {"r²SCAN+rVV10": 5.52, "HSE06-D3(BJ)": 4.88, "rev-vdW-DF2": 4.59, "RPBE": 2.33, "ωB97M-V": 5.62}, "agreement": "The 4 methods with dispersion agree on the sign, and span 1.03 eV, or 19% of r²SCAN+rVV10's value. RPBE, without dispersion, has the same sign as r²SCAN+rVV10."}], "states": {"about": "All of these are r²SCAN+rVV10's, unless a key names another method. An atom's number is its place in the cell, and a bonded neighbour is any atom within about 1.3 times the sum of the covalent radii. A slab's gap and edges are those of the whole thin slab at its k-points, surface states and underside included, so they aren't the material's own. Where a molecule has no bound empty level, its LUMO is a state of its box. The dipole is the whole cell's, and is positive where its positive end is on top. Numbers differ from state to state. Positions are those of the reacting atom, its ligands and their bonded neighbours, or of the atoms around a vacancy, with the vacuum along +z.", "each": [{"state": "the starting surface", "formula": "Y₃₆F₁₀₈", "bonded_neighbours_Å": {"Y27": "8 F at 2.22 to 2.46"}, "bonds_that_tie_it_to_the_surface_Å": {"Y27": [2.22, 2.22, 2.26, 2.27, 2.28, 2.32, 2.39, 2.46]}, "bader_charges_e": {"Y27": 2.43}, "gap_eV": {"r²SCAN+rVV10": 7.86, "HSE06-D3(BJ)": 9.2}, "band_edges_from_the_vacuum_eV": {"r²SCAN+rVV10": {"highest_filled": -9.48, "lowest_empty": -1.62}, "HSE06-D3(BJ)": {"highest_filled": -10.58, "lowest_empty": -1.39}}, "dipole_e_Å": 0.01, "positions_Å": "Y27 10.50 5.57 14.11; F57 12.57 6.51 14.15; F61 10.30 7.43 12.80; F67 8.23 6.51 14.16; F95 11.31 3.32 14.16; F101 11.38 5.33 11.98; F102 9.23 4.24 12.80; F124 10.25 7.39 15.37; F128 9.29 4.20 15.37"}, {"state": "the surface with 1 acac on its Y atom and 1 F fewer", "formula": "Y₃₆C₅H₇O₂F₁₀₇", "other_starts_relaxed_by_dft_lie_higher_by_eV": [0.0, 0.06, 0.06], "bonded_neighbours_Å": {"Y27": "F102 2.23, F127 2.24, F61 2.25, F101 2.27, F57 2.28, F95 2.35, F67 2.46, O144 2.33"}, "bonds_that_tie_it_to_the_surface_Å": {"Y27": [2.23, 2.24, 2.25, 2.27, 2.28, 2.35, 2.46]}, "ligands'_bonds_to_metal_atoms_Å": ["acac: O144–Y11 2.43, O144–Y27 2.33, O150–Y11 2.24"], "rise_from_its_starting_place_Å": -0.05, "bader_charges_e": {"Y27": 2.41, "O144": -1.3, "O150": -1.24, "sum over the ligands": -0.72}, "gap_eV": {"r²SCAN+rVV10": 3.83, "HSE06-D3(BJ)": 4.69}, "band_edges_from_the_vacuum_eV": {"r²SCAN+rVV10": {"highest_filled": -6.3, "lowest_empty": -2.47}, "HSE06-D3(BJ)": {"highest_filled": -6.78, "lowest_empty": -2.1}}, "dipole_e_Å": 0.6, "positions_Å": "Y11 8.98 8.77 14.26; Y27 10.52 5.52 14.06; F57 12.60 6.47 14.10; F61 10.31 7.43 12.91; F67 8.26 6.45 14.20; F95 11.32 3.30 14.14; F101 11.36 5.32 11.96; F102 9.23 4.21 12.79; F127 9.33 4.17 15.38; O144 10.37 7.27 15.58; C145 10.44 7.02 16.86; C146 11.58 6.14 17.28; C147 9.52 7.47 17.78; C148 8.35 8.19 17.45; C149 7.34 8.50 18.52; O150 8.07 8.58 16.30; H151 11.46 5.14 16.84; H152 11.63 6.02 18.36; H153 12.52 6.54 16.91; H154 9.68 7.20 18.82; H155 7.16 9.58 18.54; H156 7.65 8.16 19.51; H157 6.40 8.03 18.25"}, {"state": "Hacac", "formula": "C₅H₈O₂", "bonded_neighbours_Å": {"H1": "O8 1.03"}, "bader_charges_e": {"H1": 0.65, "O8": -1.2}}, {"state": "HF", "formula": "HF", "bonded_neighbours_Å": {"H1": "F2 0.92"}, "bader_charges_e": {"H1": 0.72, "F2": -0.72}}, {"state": "the surface without its Y atom and 3 F", "formula": "Y₃₅F₁₀₅", "other_starts_relaxed_by_dft_lie_higher_by_eV": [0.08, 0.15], "bonded_neighbours_Å": {"F100": "Y27 2.15, Y29 2.22", "F60": "Y11 2.14, Y12 2.28", "F99": "Y12 2.16, Y26 2.18", "F124": "Y11 2.20, Y30 2.24", "F93": "Y25 2.17, Y27 2.21", "Y27": "F100 2.15, F96 2.20, F93 2.21, F103 2.22, F107 2.28, F125 2.28, F102 2.41", "Y11": "F60 2.14, F124 2.20, F70 2.23, F121 2.24, F64 2.25, F66 2.28, F57 2.48", "F56": "Y8 2.17, Y34 2.24"}, "gap_eV": {"r²SCAN+rVV10": 7.24, "HSE06-D3(BJ)": 8.47}, "dipole_e_Å": 0.33, "positions_Å": "Y11 9.01 8.77 13.99; Y27 9.16 2.35 14.03; F56 13.67 7.05 15.16; F60 10.40 7.58 12.88; F93 11.24 2.96 14.44; F99 11.41 5.34 11.85; F100 9.31 4.11 12.81; F124 8.19 6.81 14.54"}, {"state": "YF₂(acac)", "formula": "YC₅H₇O₂F₂", "bonded_neighbours_Å": {"Y1": "F3 2.00, F2 2.00, O10 2.20, O4 2.20"}, "bader_charges_e": {"Y1": 2.3, "F2": -0.78, "F3": -0.78, "O4": -1.28, "O10": -1.28}, "homo_lumo_gap_eV": {"r²SCAN+rVV10": 3.74, "HSE06-D3(BJ)": 4.56}, "positions_Å": "Y1 10.35 11.42 8.16; F2 11.13 12.78 9.41; F3 10.06 11.97 6.26; O4 11.24 9.42 8.37; C5 10.79 8.30 8.79; C6 11.76 7.15 8.76; C7 9.49 8.10 9.27; C8 8.50 9.08 9.36; C9 7.14 8.73 9.90; O10 8.66 10.30 9.01; H11 11.32 6.22 9.11; H12 12.63 7.40 9.37; H13 12.12 7.02 7.74; H14 9.23 7.10 9.60; H15 7.06 7.68 10.17; H16 6.39 8.97 9.14; H17 6.93 9.35 10.77"}, {"state": "YF₃", "formula": "YF₃", "bonded_neighbours_Å": {"Y1": "F2 1.99, F4 1.99, F3 1.99"}, "bader_charges_e": {"Y1": 2.32, "F4": -0.77}}, {"state": "Sn(acac)₂", "formula": "SnC₁₀H₁₄O₄", "bonded_neighbours_Å": {"Sn1": "O8 2.15, O22 2.15, O2 2.26, O16 2.26"}, "bader_charges_e": {"Sn1": 1.45, "O22": -1.25}}, {"state": "SnF(acac)", "formula": "SnC₅H₇O₂F", "bonded_neighbours_Å": {"Sn1": "F2 1.96, O9 2.13, O3 2.13"}, "bader_charges_e": {"Sn1": 1.44, "F2": -0.76, "O9": -1.25}}]}, "run_times": ["r²SCAN+rVV10 relaxation in our DFT code, with the learned potential PET-MAD choosing the steps, 11 runs (140 to 157 atoms): 48 to 135 s each on 16 vCPUs (AMD EPYC).", "r²SCAN+rVV10 single point in our DFT code, with a search for lower electronic states, 11 runs (140 to 157 atoms): 97 to 503 s each on 16 vCPUs (AMD EPYC, Intel Xeon).", "search for low forms with the learned potential PET-MAD and D3(BJ), 5 runs (140 to 157 atoms): 2,102 to 5,103 s each on 16 vCPUs (AMD EPYC).", "search for low forms with the learned potential PET-MAD and D3(BJ) (144 atoms): 2,673 s on 32 vCPUs (AMD EPYC).", "rev-vdW-DF2 single point in our DFT code, with a search for lower electronic states, 4 runs (140 to 157 atoms): 47 to 124 s each on 16 vCPUs (AMD EPYC).", "RPBE single point in our DFT code, with a search for lower electronic states, 4 runs (140 to 157 atoms): 35 to 57 s each on 16 vCPUs (AMD EPYC).", "HSE06-D3(BJ) single point in our DFT code, with a search for lower electronic states, 3 runs (140 to 157 atoms): 19 to 25 s each on one H200.", "ωB97M-V single point in our DFT code, with a search for lower electronic states, 3 runs (140 to 157 atoms): 54 to 77 s each on one H200.", "search for a molecule's low forms with the learned potential OrbMol-v2, 6 runs (2 to 29 atoms): 13 to 932 s each on 8 vCPUs (AMD EPYC, Intel Xeon).", "r²SCAN+rVV10 relaxation of a molecule in our DFT code, with the learned potential OrbMol-v2 choosing the steps, 6 runs (2 to 29 atoms): 12 to 823 s each on 16 vCPUs (AMD EPYC, Intel Xeon).", "r²SCAN+rVV10 single point of a molecule in our DFT code, with a search for lower electronic states, 4 runs (2 to 16 atoms): 32 to 53 s each on 8 vCPUs (AMD EPYC).", "rev-vdW-DF2 single point of a molecule in our DFT code, with a search for lower electronic states, 4 runs (2 to 16 atoms): 18 to 34 s each on 8 vCPUs (AMD EPYC).", "RPBE single point of a molecule in our DFT code, with a search for lower electronic states, 4 runs (2 to 16 atoms): 9 to 20 s each on 8 vCPUs (AMD EPYC).", "HSE06-D3(BJ) single point of a molecule in our DFT code, with a search for lower electronic states, 3 runs (15 to 29 atoms): 13 to 19 s each on one H200.", "ωB97M-V single point of a molecule in our DFT code, with a search for lower electronic states, 3 runs (15 to 29 atoms): 21 to 29 s each on one H200.", "HSE06-D3(BJ) single point of a molecule in our DFT code, with a search for lower electronic states, 2 runs (2 to 4 atoms): 19 to 25 s each on 8 vCPUs (AMD EPYC).", "ωB97M-V single point of a molecule in our DFT code, with a search for lower electronic states, 2 runs (2 to 4 atoms): 66 to 103 s each on 8 vCPUs (AMD EPYC).", "HSE06-D3(BJ) single point in our DFT code, with a search for lower electronic states (140 atoms): 21 s on one H100.", "ωB97M-V single point in our DFT code, with a search for lower electronic states (140 atoms): 56 s on one H100.", "r²SCAN+rVV10 single point of a molecule in our DFT code, with a search for lower electronic states, 2 runs (17 to 29 atoms): 47 to 74 s each on 16 vCPUs (AMD EPYC).", "rev-vdW-DF2 single point of a molecule in our DFT code, with a search for lower electronic states, 2 runs (17 to 29 atoms): 32 to 38 s each on 16 vCPUs (AMD EPYC, Intel Xeon).", "RPBE single point of a molecule in our DFT code, with a search for lower electronic states, 2 runs (17 to 29 atoms): 17 to 32 s each on 16 vCPUs (AMD EPYC).", "HSE06-D3(BJ) single point of a molecule in our DFT code, with a search for lower electronic states (17 atoms): 62 s on 16 vCPUs (Intel Xeon).", "ωB97M-V single point of a molecule in our DFT code, with a search for lower electronic states (17 atoms): 295 s on 16 vCPUs (Intel Xeon).", "r²SCAN+rVV10 single point of the bulk crystal in our DFT code, with a search for lower electronic states (16 atoms): 11 s on 16 vCPUs (AMD EPYC).", "rev-vdW-DF2 single point of the bulk crystal in our DFT code, with a search for lower electronic states (16 atoms): 7 s on 16 vCPUs (AMD EPYC).", "RPBE single point of the bulk crystal in our DFT code, with a search for lower electronic states (16 atoms): 6 s on 16 vCPUs (AMD EPYC).", "HSE06-D3(BJ) single point of the bulk crystal in our DFT code, with a search for lower electronic states (16 atoms): 19 s on one H100.", "ωB97M-V single point of the bulk crystal in our DFT code, with a search for lower electronic states (16 atoms): 21 s on one H100."]}